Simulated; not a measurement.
{"formula": "Ba4PdZn", "space_group": "C2/c", "property": "Bader charges", "method": {"name": "r²SCAN, with Bader's analysis of the density", "program": "our DFT code", "known_error": "In our tests on over 100 crystals, our DFT code's and VASP's mean charges of an element differed by 0.01 e in the median, and by about 0.3 e at most, in perchlorates, where our DFT code's match a calculation with all the electrons."}, "notes": ["Sites are numbered by element in the order of the structure's list, and are given only where an element's atoms differ by 0.05 e or more.", "A Bader charge is not an oxidation state: in a salt it's usually smaller, and in an alloy it also counts how the atoms share the space.", "Our own script averages the atoms' charges, and gives any maximum of the density on a bond between two like atoms of a non-metal or metalloid to those atoms.", "Electrons between the atoms, as in an electride, count as an atom's unless the density has a maximum there.", "The remaining notes are on the crystal's structure and ground state.", "r²SCAN can give a metal moments that are too large, or that the real one lacks, and can choose the wrong order."], "caution": "The crystal's structure or ground state is in some doubt; see the notes after the results.", "structure": {"cell": {"a": 11.249, "b": 17.005, "c": 7.739, "beta": 133.36}, "sites": [["Ba", "8f", 0.1759, 0.1702, 0.1982], ["Ba", "8f", 0.1947, 0.4193, 0.1963], ["Pd", "4e", 0, 0.3026, 0.25], ["Zn", "4e", 0, -0.0017, 0.25]], "relaxed_in": "r²SCAN", "starting_structure": "a calculated one from the Alexandria database"}, "values": {"mean_charges_e": {"Ba": 0.8, "Pd": -1.75, "Zn": -1.45}, "charges_of_unlike_sites_e": {"Ba1": 0.88, "Ba2": 0.72}, "mean_basin_volumes_Å3": {"Ba": 44.0, "Pd": 46.0, "Zn": 47.1}}, "ground_state": {"method": "r²SCAN", "program": "our DFT code", "energy_above_hull_meV_per_atom": 74, "magnetic_order": "antiferromagnetic", "kind_of_order_is_decided_in_this_method": false}, "notes_on_the_results": {"notes": ["The remaining notes are on the crystal's structure and ground state.", "Started from a learned potential's guess instead, DFT relaxes the crystal into another form, with space group P-1 and 43.70 Å³ per atom, which is 24 meV per atom lower, and which the energy above the hull doesn't count."]}, "run_times": {"this_property": ["Our DFT code, r²SCAN single point with Bader charges (24 atoms, 84 k-points, spin-polarised): 5.7 min on 16 vCPUs (AMD EPYC)."]}}